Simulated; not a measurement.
{"formula": "Cs3Ag2PuCl8", "space_group": "C2/m", "property": "magnetic ground state among collinear orders", "method": {"name": "r²SCAN+U (U = 1 eV on Pu)", "program": "dft", "known_error": "Our tests don't give its error for the magnetic order of a compound of Np or Pu, and it can choose the wrong order, or give one to a crystal that really has none."}, "notes": ["The moments are spins alone, and a site's is that within a sphere whose radius is about 0.4 of its atom's shortest bond.", "The values with spin–orbit coupling rest on a further run, with no atom moved and the spins started along c. All the others leave it out. A small change in an actinide's spin doesn't show that the coupling matters little.", "The moments on plutonium are the spins alone, without the orbital moment, which opposes the spin and is usually as large or larger. The real moments on plutonium, and their order, may be quite different, or they may vanish. With five 5f electrons plutonium's real moment is about 1 μB at most, and with six it is zero, so a larger spin here doesn't mean a larger real moment.", "With spin–orbit coupling a gap in r²SCAN+U is usually too narrow, so it needn't be nearer the real one than the gap without."], "caution": "Some of these results are doubtful; see the notes after them.", "structure": {"cell": {"a": 13.025, "b": 7.444, "c": 10.156, "beta": 91.03}, "sites": [["Cs", "2a", 0, 0, 0], ["Cs", "4i", 0.3349, 0, 0.6308], ["Ag", "4i", 0.3244, 0, 0.1843], ["Pu", "2c", 0, 0, 0.5], ["Cl", "4i", 0.1638, 0, 0.336], ["Cl", "4i", 0.34, 0, 0.9499], ["Cl", "8j", 0.0858, 0.25, 0.6602]], "relaxed_in": "r²SCAN+U (U = 1 eV on Pu)", "starting_structure": "a calculated one from the Alexandria database"}, "values": {"magnetic_order": "ferromagnetic", "kind_of_order_is_decided_in_this_method": false, "net_moment_μB_per_formula_unit": 5.0, "magnetisation_T": 0.12, "site_moments_μB": {"Pu": 4.7}, "with_spin_orbit": {"sizes_of_spin_moments_μB": {"Pu": 4.54}, "net_spin_moment_μB_per_formula_unit": 4.86}, "without_it_on_the_same_k_points": {"sizes_of_spin_moments_μB": {"Pu": 4.7}, "net_spin_moment_μB_per_formula_unit": 5.0}, "list_of_orders": [{"order": "spins opposed in all of the Pu–Pu pairs at 7.44 Å, half at 7.50 Å and all at 10.16 Å", "energy_meV_per_magnetic_atom": -0.2}, {"order": "spins opposed in all of the Pu–Pu pairs at 7.44 Å, half at 7.50 Å and none at 10.16 Å", "energy_meV_per_magnetic_atom": -0.1}, {"order": "parallel spins", "energy_meV_per_magnetic_atom": 0}, {"order": "spins opposed in none of the Pu–Pu pairs at 7.44 Å, none at 7.50 Å and all at 10.16 Å", "energy_meV_per_magnetic_atom": 0.1}]}, "ground_state": {"method": "r²SCAN+U", "program": "dft", "energy_above_hull_meV_per_atom": 65}, "notes_on_the_results": {"notes": ["By their coarse meshes of k-points, the list's energies can be several meV off.", "The crystal's relaxation began in space group P-3m1 with 14 atoms in the primitive cell, and didn't keep that symmetry.", "The magnetic order is undecided, since the lowest states are too close to rank with confidence. One of them has opposed spins and no net moment, and the values are for another. The spins lie 7.4 Å or more apart and hardly couple, so they would be paramagnetic at all but the lowest temperatures.", "This is the lowest state found from six collinear starts. The list's distances and energies, per Pu, are from rougher runs with fewer k-points, on the structure relaxed from parallel spins. With the full k-points, and relaxed only where that promised a gain, the best other state lies within 0.1 meV per Pu of it. The list leaves out further states, from +0.3 up.", "The electrons with a U may settle in several states, and this is the lowest that a search found in this cell. The orbitals with a U have less symmetry than the starting structure, and the atoms were free to follow. An order of f orbitals can distort a crystal far more here than it really does. A run that starts from free atoms' orbitals, with high parallel spins, ends instead in a metal. That lies 39 meV per atom above the lowest state that a search of the orbitals finds, with both on a starting guess that a learned potential had relaxed and DFT hadn't."]}}